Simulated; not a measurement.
{"formula": "TiFeCoGa", "space_group": "F-43m", "property": "dielectric response", "method": {"name": "r²SCAN perturbation theory, at 0 K", "program": "dft", "known_error": "In our tests against measurements, in r²SCAN, electronic permittivities were typically 5% off (81 crystals)."}, "notes": ["The remaining notes are on the crystal's structure and ground state.", "r²SCAN puts the magnetic metals Cr, Fe and Co too low in energy beside many of their compounds, so one that has been made can seem unstable, most of all where that element is among its competing phases.", "In an intermetallic compound, boride, carbide or silicide of a transition metal, the gap in r²SCAN can be too wide as well as too narrow."], "caution": "Some of these results are doubtful; see the notes after them.", "structure": {"cell": {"a": 5.758}, "sites": [["Ti", "4a", 0, 0, 0], ["Fe", "4c", 0.25, 0.25, 0.25], ["Co", "4d", 0.75, 0.75, 0.75], ["Ga", "4b", 0.5, 0.5, 0.5]], "relaxed_in": "r²SCAN", "starting_structure": "a calculated one from the Materials Project"}, "values": {"static_permittivity": null, "electronic_permittivity": null, "ionic_permittivity": null, "refractive_index": null, "principal_refractive_indices": null, "birefringence": null, "reflectance_below_the_gap": null, "electronic_polarisability_Å3_per_formula_unit": null, "static_permittivity_tensor": null, "electronic_permittivity_tensor": null, "born_charges_e": null, "infrared_active_frequencies_cm-1": null, "permittivity_that_each_adds": null, "other_optical_frequencies_cm-1": null, "highest_polar_longitudinal_frequency_cm-1": null}, "ground_state": {"method": "r²SCAN", "program": "dft", "energy_above_hull_meV_per_atom": 43, "magnetic_order": "none"}, "notes_on_the_results": {"notes": ["The k-mesh may be coarse for the vibrations. It wasn't refined further, since a small error in their forces would change the static permittivity by under 4%.", "The numbers that follow are only as calculated, and are too unsure to count as results. In r²SCAN the gap is only 0.09 eV, under our limit of 0.1 eV, below which the response to a field may not be converged.", "Electronic permittivity ε∞, with the ions held: 54.52. Well below the gap and above the vibrations, the mean gives a refractive index of 7.384. The least direct gap is only 0.09 eV in r²SCAN, whose gaps are usually too narrow, so the electronic permittivity and the figures that grow with it may be too large. In our tests r²SCAN's ε∞ was 7% above measurement in GaAs, but 29% in Cu₂O, whose band edge has d states.", "Born charges in e, as means over directions: Ti +5.59, Fe −4.16, Co −4.31, Ga +2.87.", "Static permittivity, with the ions free and the cell held: 72.6. Of the 18.1 that the ions add to the mean permittivity, 12.3 comes from the vibration at 291 cm⁻¹ (kinetic energy 52% Ti and 47% Fe), 2.95 from that at 278 cm⁻¹ (57% Co, 24% Fe and 18% Ti) and 2.79 from that at 247 cm⁻¹ (69% Ga and 17% Co). The polar vibrations' mean frequency, weighted by what each adds and taken over inverse squares, is 280 cm⁻¹.", "Optical vibrations at Γ, without the longitudinal shift, in cm⁻¹: 247* (×3), 278* (×3), 291* (×3). Those marked * are infrared-active. The lowest optical vibration's kinetic energy is 69% Ga and 17% Co, and the highest one's 52% Ti and 47% Fe. With the field that a long polar wave brings, the highest frequency in any direction is 329 cm⁻¹, and that vibration's kinetic energy is 57% Ti, 27% Fe and 13% Co."]}, "run_times": {"this_property": ["r²SCAN DFPT Γ-point phonons, permittivity and Born charges with their ground state (4 atoms, 9×9×9 k-mesh, 31×31×31 k-mesh for the density and further k-points of its own for the field's response): 1.7 min on 4 vCPUs (Intel Xeon)."]}}